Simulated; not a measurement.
{"formula": "TiZn2Sn", "space_group": "P4/mmm", "property": "Bader charges", "method": {"name": "r²SCAN, with Bader's analysis of the density", "program": "our DFT code", "known_error": "In our tests on over 100 crystals, our DFT code's and VASP's mean charges of an element differed by 0.01 e in the median, and by about 0.3 e at most, in perchlorates, where our DFT code's match a calculation with all the electrons."}, "notes": ["A Bader charge is not an oxidation state: in a salt it's usually smaller, and in an alloy it also counts how the atoms share the space.", "Our own script averages the atoms' charges, and gives any maximum of the density on a bond between two like atoms of a non-metal or metalloid to those atoms.", "Electrons between the atoms, as in an electride, count as an atom's unless the density has a maximum there.", "The values leave out spin–orbit coupling.", "The remaining notes are on the crystal's structure and ground state.", "r²SCAN puts grey tin, the reference for Sn, about 0.1 eV per atom too far below white tin, the metal (against the real difference in Mehl et al., arXiv:2010.07168). So a metal's formation energy can be about 0.1 eV too high for each Sn atom, as our fit to measured intermetallics also finds, with a wide scatter. That changes its energy above the hull only where elemental Sn is a competing phase."], "values": {"mean_charges_e": {"Ti": 1.15, "Zn": -0.29, "Sn": -0.58}, "mean_basin_volumes_Å3": {"Ti": 11.8, "Zn": 15.9, "Sn": 22.6}}, "structure": {"cell": {"a": 4.024, "c": 4.089}, "sites": [["Ti", "1a", 0, 0, 0], ["Zn", "2e", 0, 0.5, 0.5], ["Sn", "1c", 0.5, 0.5, 0]], "relaxed_in": "r²SCAN", "starting_structure": "a calculated one from the Alexandria database"}, "ground_state": {"method": "r²SCAN", "program": "our DFT code", "energy_above_hull_meV_per_atom": 31, "magnetic_order": "none"}, "run_times": {"this_property": ["Our DFT code, r²SCAN single point with Bader charges (4 atoms, 3,136 k-points): 28 s on 4 vCPUs (AMD EPYC)."]}}